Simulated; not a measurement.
{"formula": "ScAuZn", "space_group": "P-62m", "property": "orbital make-up of the electronic states", "method": {"name": "r²SCAN, with Löwdin's projections of the states", "program": "our DFT code", "known_error": "In our tests on 61 crystals, our DFT code and VASP agreed within 0.05 eV on a centre and 1 point on a share nine times in ten, but another choice of orbitals often changes a share by 10 to 60% of itself, and typically moves a centre by 0.1 eV, or by 0.3 for an early metal's d and 0.7 for a metal's p."}, "notes": ["Our DFT code projects the states on free atoms' orbitals, made orthogonal by Löwdin's method, and our own script averages over energy, so counts and shares are approximate.", "A shell's centre is the mean energy of the middle 80% of its filled states, over all its element's atoms, and its marks are the means around their 10% and 90% points. Its count includes its share of the bonds, so a formally empty shell has one too.", "In our tests against measurement (in arXiv:1505.05245 and arXiv:2007.11150), r²SCAN put the d states of Zn and Cd 1.6 to 3.2 eV too high.", "Energies are from the Fermi level, and states are counted down to −12 eV, or −17 for Sc 3d and Zn 3d. A shell may have gaps between its marks, so its centre is a mean and needn't be a level. Weight in a distant band can pull a mark far out, and the centre too.", "Densities of states are of both spins, and are converged to about 5%, except beside narrow peaks and in dips. Those at the Fermi level are averaged over about 0.1 eV, so beside a steep edge they take in its tail.", "The rest of the states lies in shells that aren't named, such as most elements' outer s, or in no orbital, as between the atoms. Most metals' empty p shells aren't projected on, so their neighbours' counts and shares take in part of that weight.", "The d shell of Sc is wide enough to take in part of the neighbours' states, so its weight in the filled states and at the Fermi level can be too high.", "These states are calculated without spin–orbit coupling, which would split Au 5d."], "caution": "The crystal's structure or ground state is in some doubt; see the notes after the results.", "values": {"filled_shells": {"Sc 3d": {"electrons_per_atom": 2.0, "centre_eV": -2.09, "lower_mark_eV": -6.0, "upper_mark_eV": -0.2}, "Au 5d": {"electrons_per_atom": 9.6, "centre_eV": -5.3, "lower_mark_eV": -6.6, "upper_mark_eV": -4.4}, "Zn 3d": {"electrons_per_atom": 10.0, "centre_eV": -7.37, "lower_mark_eV": -7.6, "upper_mark_eV": -6.5}}, "states_at_the_fermi_level_per_eV_per_atom": 0.78, "mean_states_per_eV_per_atom_in_ranges_from_the_fermi_level": {"−1.5 to 0 eV": 0.49, "−0.3 to 0 eV": 0.68, "0 to 0.3 eV": 0.65, "0 to 1.5 eV": 0.56}, "shares_at_the_fermi_level_percent": {"Sc 3d": 57, "Au 5d": 3, "the rest": 39}, "states_at_the_fermi_level_per_eV_per_atom_of_its_element": {"Sc 3d": 1.35, "Au 5d": 0.072, "Zn 3d": 0.009}}, "structure": {"cell": {"a": 7.301, "c": 3.519}, "sites": [["Sc", "3f", 0.3987, 0, 0], ["Au", "1a", 0, 0, 0], ["Au", "2d", "1/3", "2/3", 0.5], ["Zn", "3g", 0.7294, 0, 0.5]], "relaxed_in": "r²SCAN", "starting_structure": "a calculated one from the Open Quantum Materials Database"}, "ground_state": {"method": "r²SCAN", "program": "our DFT code", "energy_above_hull_meV_per_atom": 0, "magnetic_order": "none"}, "notes_on_the_results": {"notes": ["Within 1.5 eV of the Fermi level the density of states, per eV and atom and averaged over about 0.1 eV, is highest (1.06) at +1.45 eV. Within 1.5 eV of the Fermi level it is lowest (0.26) at +0.65 eV.", "The remaining notes are on the crystal's structure and ground state.", "Spin–orbit coupling takes the ground state's density of states at the Fermi level from 0.78 to 0.62 per eV per atom. So large a change may come from a sharp peak, and is then unreliable."]}, "run_times": {"this_property": ["Our DFT code, r²SCAN single point with density of states (9 atoms, 360 k-points, 2,299-point k-mesh for the density of states): 25 s on 16 vCPUs (AMD EPYC)."]}}